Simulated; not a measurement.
{"series": "Quadrupole couplings: oxygen vacancies in amorphous In–Ga–Zn oxides with Ga:Zn = 1:1", "what_changes": "In's share of the cations, and the rate of cooling where the members' names differ in it", "about": "These values are gathered from the members' own records, and the series may have further members that aren't given here. A pair of members is compared in the methods that have both. The methods disagree on it if two put it in opposite orders, each by more than any stated margin, and it's otherwise too close to tell if one is within that margin. Signs are counted likewise. A percentage is null where the mean size is within the margin. Agreement between methods doesn't show that they're right.", "quantities": [{"quantity": "the mean over a film of the size of ¹⁷O's C_Q at the most changed O within 4 Å at charge +2, in MHz", "methods_and_checks": ["Plane-wave PAW DFT in VASP 6.6.1, with the potentials In_d, Ga_d_GW, Zn, O and H, at 450 eV, in a periodic amorphous cell of about 72 metal atoms, made self-consistent at the one k-point (¼, ¼, ¼). Each run begins with a rough one in PBEsol, which in a charged cell gives a BRMIX warning, as it starts from neutral atoms. Every run is a single point at a structure that r²SCAN relaxed in our DFT code, in a cell that a learned potential had quenched. A defect's structure is a minimum from a search about one site. It needn't be the lowest there, nor its charge the stable one. The cell has one defect for about 100 O, and a uniform background cancels any charge. Its O are matched to the perfect film's by the least movement, which also names any vacant site, and a distance from the defect is from the nearest of that site and its H. r²SCAN and LAK are meta-GGAs, and HSE06 is a screened hybrid. A quadrupole coupling, as NMR sees it, is C_Q = eQV_zz/h, where V_zz is the largest principal value in size of the electric field gradient at the nucleus, with the atoms at rest and no spin. η is that tensor's asymmetry, from 0 to 1, and near 1 the sign of C_Q means little. Q is 2.85783 for ²H, −25.58 for ¹⁷O, 772 for ¹¹⁵In, 107 for ⁷¹Ga and 122 for ⁶⁷Zn, in mb (Pyykkö, Mol. Phys. 116, 1328, 2018), the last good to 8%. The cores are frozen, so their polarisation is left out. The atoms described are any H, any hydroxyl's O, the nearest metal to any H on metal and, where electrons are trapped, the nearby metal or pair of metals whose spheres gain most s electrons in r²SCAN. Beside an H, those must also match the metals that hold the electrons in our DFT code. If that leaves no O or no metal, the most changed one is added, which is that within 4 Å whose 1s level the defect moves most, up or down. In, Ga and Zn count as bonded to O within 2.65, 2.35 and 2.5 Å, and to H within 2.45, 2.2 and 2.25, and H to O within 1.3. Against PySCF's r²SCAN with all electrons in 11 small molecules, the gradients at In, Ga and Zn were on average 10 to 12% too small with the usual potentials, and 2 to 4% with semicore ones, which free the next s and p shells. With either they were about 4% too small at O, and 3% too large at H. In four cells of amorphous InGaZnO₄, semicore potentials raised In's by 10%, Ga's by 9% and Zn's by 4%. No value here is corrected for that. In five defects' cells with the usual potentials, a cutoff of 600 eV or four k-points moved an element's in r²SCAN by under 1% on average. No larger cell was tried, and no second code has repeated a film. Against seven measured couplings of Zn, Ga and O in crystalline oxides and hydroxides, r²SCAN's median miss was 20%, which misses our bar of 15%, LAK's 20% and HSE06's 18%. r²SCAN's were 20 to 26% too small at three Ga, 43% at the one Zn, and up to 17% too large at three O. With semicore potentials, which we tried afterwards, its median miss was 18%. We found none at In or H, or in a film. Sites with no such form, which can be most of them, give no value. Two sites that lead to one form count once, and a quantity is over those that have it in all its methods. The methods share their atoms, so they can agree on a difference that is only the sample's scatter."], "members": [{"member": "In:Ga:Zn = 0:1:1, cooled at 10 K/ps", "note": "Over 36 values, with a standard error of about 0.25. In 19, the form leaves a lasting rearrangement of the film. In 8, the form lies over another that a wider search found at its site.", "r²SCAN": 4.5, "LAK": 4.23, "HSE06": 4.65}, {"member": "In:Ga:Zn = 1:1:1, cooled at 10 K/ps", "note": "Over 71 values, with a standard error of about 0.17. In 12, the form lies over another that a wider search found at its site. In 19, the form leaves a lasting rearrangement of the film.", "r²SCAN": 3.71, "LAK": 3.49, "HSE06": 3.86}, {"member": "In:Ga:Zn = 2:1:1, cooled at 10 K/ps", "note": "Over 34 values, with a standard error of about 0.24. In 4, the form lies over another that a wider search found at its site. In 1, the form relaxes to another structure in HSE06. In 16, the form leaves a lasting rearrangement of the film.", "r²SCAN": 3.49, "LAK": 3.28, "HSE06": 3.63}, {"member": "In:Ga:Zn = 3:1:1, cooled at 10 K/ps", "note": "Over 34 values, with a standard error of about 0.25. In 10, the form leaves a lasting rearrangement of the film. In 1, the form relaxes to another structure in HSE06. In 5, the form lies over another that a wider search found at its site.", "r²SCAN": 3.56, "LAK": 3.34, "HSE06": 3.72}, {"member": "In:Ga:Zn = 4:1:1, cooled at 10 K/ps", "note": "Over 31 values, with a standard error of about 0.27. In 14, the form leaves a lasting rearrangement of the film. In 5, the form lies over another that a wider search found at its site.", "r²SCAN": 3.68, "LAK": 3.44, "HSE06": 3.86}, {"member": "In:Ga:Zn = 10:1:1, cooled at 30 K/ps", "note": "Over 33 values, with a standard error of about 0.24. In 7, the form lies over another that a wider search found at its site. In 9, the form leaves a lasting rearrangement of the film. In 2, the form relaxes to another structure in HSE06.", "r²SCAN": 3.29, "LAK": 3.09, "HSE06": 3.46}], "agreement": {"margin": 0.38, "all methods": {"on_each_member's_sign": {"agree": 6, "disagree": 0}, "on_each_pair's_order": {"agree": 6, "disagree": 0, "too_close_to_tell": 9}}, "LAK against r²SCAN": {"on_each_member's_sign": {"agree": 6, "disagree": 0}, "on_each_pair's_order": {"agree": 6, "disagree": 0, "too_close_to_tell": 9}, "mean_difference": -0.227, "mean_absolute_difference_as_percent_of_the_mean_size": 6.1, "mean_absolute_difference_in_changes_between_members_as_percent_of_their_mean_size": 6.4}, "HSE06 against r²SCAN": {"on_each_member's_sign": {"agree": 6, "disagree": 0}, "on_each_pair's_order": {"agree": 7, "disagree": 0, "too_close_to_tell": 8}, "mean_difference": 0.158, "mean_absolute_difference_as_percent_of_the_mean_size": 4.3, "mean_absolute_difference_in_changes_between_members_as_percent_of_their_mean_size": 4.0}}}, {"quantity": "the mean over a film of the size of ¹⁷O's C_Q at the most changed O within 4 Å at charge 0, in MHz", "methods_and_checks": ["Plane-wave PAW DFT in VASP 6.6.1, with the potentials In_d, Ga_d_GW, Zn, O and H, at 450 eV, in a periodic amorphous cell of about 72 metal atoms, made self-consistent at the one k-point (¼, ¼, ¼). Each run begins with a rough one in PBEsol, which in a charged cell gives a BRMIX warning, as it starts from neutral atoms. Every run is a single point at a structure that r²SCAN relaxed in our DFT code, in a cell that a learned potential had quenched. A defect's structure is a minimum from a search about one site. It needn't be the lowest there, nor its charge the stable one. The cell has one defect for about 100 O, and a uniform background cancels any charge. Its O are matched to the perfect film's by the least movement, which also names any vacant site, and a distance from the defect is from the nearest of that site and its H. r²SCAN and LAK are meta-GGAs, and HSE06 is a screened hybrid. A quadrupole coupling, as NMR sees it, is C_Q = eQV_zz/h, where V_zz is the largest principal value in size of the electric field gradient at the nucleus, with the atoms at rest and no spin. η is that tensor's asymmetry, from 0 to 1, and near 1 the sign of C_Q means little. Q is 2.85783 for ²H, −25.58 for ¹⁷O, 772 for ¹¹⁵In, 107 for ⁷¹Ga and 122 for ⁶⁷Zn, in mb (Pyykkö, Mol. Phys. 116, 1328, 2018), the last good to 8%. The cores are frozen, so their polarisation is left out. The atoms described are any H, any hydroxyl's O, the nearest metal to any H on metal and, where electrons are trapped, the nearby metal or pair of metals whose spheres gain most s electrons in r²SCAN. Beside an H, those must also match the metals that hold the electrons in our DFT code. If that leaves no O or no metal, the most changed one is added, which is that within 4 Å whose 1s level the defect moves most, up or down. In, Ga and Zn count as bonded to O within 2.65, 2.35 and 2.5 Å, and to H within 2.45, 2.2 and 2.25, and H to O within 1.3. Against PySCF's r²SCAN with all electrons in 11 small molecules, the gradients at In, Ga and Zn were on average 10 to 12% too small with the usual potentials, and 2 to 4% with semicore ones, which free the next s and p shells. With either they were about 4% too small at O, and 3% too large at H. In four cells of amorphous InGaZnO₄, semicore potentials raised In's by 10%, Ga's by 9% and Zn's by 4%. No value here is corrected for that. In five defects' cells with the usual potentials, a cutoff of 600 eV or four k-points moved an element's in r²SCAN by under 1% on average. No larger cell was tried, and no second code has repeated a film. Against seven measured couplings of Zn, Ga and O in crystalline oxides and hydroxides, r²SCAN's median miss was 20%, which misses our bar of 15%, LAK's 20% and HSE06's 18%. r²SCAN's were 20 to 26% too small at three Ga, 43% at the one Zn, and up to 17% too large at three O. With semicore potentials, which we tried afterwards, its median miss was 18%. We found none at In or H, or in a film. Sites with no such form, which can be most of them, give no value. Two sites that lead to one form count once, and a quantity is over those that have it in all its methods. The methods share their atoms, so they can agree on a difference that is only the sample's scatter."], "members": [{"member": "In:Ga:Zn = 0:1:1, cooled at 10 K/ps", "note": "Over 32 values, with a standard error of about 0.25. In 3, the form leaves a lasting rearrangement of the film.", "r²SCAN": 4.23, "LAK": 3.99, "HSE06": 4.37}, {"member": "In:Ga:Zn = 1:1:1, cooled at 10 K/ps", "note": "Over 64 values, with a standard error of about 0.16. In 6, the form is shallow in r²SCAN, and may ionise in a larger cell. In 7, the form leaves a lasting rearrangement of the film.", "r²SCAN": 3.59, "LAK": 3.37, "HSE06": 3.73}, {"member": "In:Ga:Zn = 2:1:1, cooled at 10 K/ps", "note": "Over 33 values, with a standard error of about 0.20. In 4, the form leaves a lasting rearrangement of the film. In 3, the form is shallow in r²SCAN, and may ionise in a larger cell. In 1, the form lies over another that a wider search found at its site.", "r²SCAN": 3.2, "LAK": 3.01, "HSE06": 3.35}, {"member": "In:Ga:Zn = 3:1:1, cooled at 10 K/ps", "note": "Over 31 values, with a standard error of about 0.27. In 9, the form is shallow in r²SCAN, and may ionise in a larger cell. In 1, the form lies over another that a wider search found at its site. In 5, the form leaves a lasting rearrangement of the film. In 1, the form relaxes to another structure in HSE06.", "r²SCAN": 3.59, "LAK": 3.35, "HSE06": 3.76}, {"member": "In:Ga:Zn = 4:1:1, cooled at 10 K/ps", "note": "Over 25 values, with a standard error of about 0.28. In 2, the form relaxes to another structure in HSE06. In 6, the form is shallow in r²SCAN, and may ionise in a larger cell. In 3, the form leaves a lasting rearrangement of the film. In 1, the form lies over another that a wider search found at its site.", "r²SCAN": 3.58, "LAK": 3.34, "HSE06": 3.76}, {"member": "In:Ga:Zn = 10:1:1, cooled at 30 K/ps", "note": "Over 26 values, with a standard error of about 0.29. In 11, the form is shallow in r²SCAN, and may ionise in a larger cell. In 4, the form leaves a lasting rearrangement of the film. In 1, the form lies over another that a wider search found at its site. In 1, the form relaxes to another structure in HSE06.", "r²SCAN": 3.59, "LAK": 3.32, "HSE06": 3.79}], "agreement": {"margin": 0.41, "all methods": {"on_each_member's_sign": {"agree": 6, "disagree": 0}, "on_each_pair's_order": {"agree": 5, "disagree": 0}}, "LAK against r²SCAN": {"on_each_member's_sign": {"agree": 6, "disagree": 0}, "on_each_pair's_order": {"agree": 5, "disagree": 0}, "mean_difference": -0.233, "mean_absolute_difference_as_percent_of_the_mean_size": 6.4, "mean_absolute_difference_in_changes_between_members_as_percent_of_their_mean_size": null}, "HSE06 against r²SCAN": {"on_each_member's_sign": {"agree": 6, "disagree": 0}, "on_each_pair's_order": {"agree": 5, "disagree": 0}, "mean_difference": 0.163, "mean_absolute_difference_as_percent_of_the_mean_size": 4.5, "mean_absolute_difference_in_changes_between_members_as_percent_of_their_mean_size": null}}}, {"quantity": "the mean over a film of the size of ⁶⁷Zn's C_Q at a metal with a share of the trapped electrons at charge 0, in MHz", "methods_and_checks": ["Plane-wave PAW DFT in VASP 6.6.1, with the potentials In_d, Ga_d_GW, Zn, O and H, at 450 eV, in a periodic amorphous cell of about 72 metal atoms, made self-consistent at the one k-point (¼, ¼, ¼). Each run begins with a rough one in PBEsol, which in a charged cell gives a BRMIX warning, as it starts from neutral atoms. Every run is a single point at a structure that r²SCAN relaxed in our DFT code, in a cell that a learned potential had quenched. A defect's structure is a minimum from a search about one site. It needn't be the lowest there, nor its charge the stable one. The cell has one defect for about 100 O, and a uniform background cancels any charge. Its O are matched to the perfect film's by the least movement, which also names any vacant site, and a distance from the defect is from the nearest of that site and its H. r²SCAN and LAK are meta-GGAs, and HSE06 is a screened hybrid. A quadrupole coupling, as NMR sees it, is C_Q = eQV_zz/h, where V_zz is the largest principal value in size of the electric field gradient at the nucleus, with the atoms at rest and no spin. η is that tensor's asymmetry, from 0 to 1, and near 1 the sign of C_Q means little. Q is 2.85783 for ²H, −25.58 for ¹⁷O, 772 for ¹¹⁵In, 107 for ⁷¹Ga and 122 for ⁶⁷Zn, in mb (Pyykkö, Mol. Phys. 116, 1328, 2018), the last good to 8%. The cores are frozen, so their polarisation is left out. The atoms described are any H, any hydroxyl's O, the nearest metal to any H on metal and, where electrons are trapped, the nearby metal or pair of metals whose spheres gain most s electrons in r²SCAN. Beside an H, those must also match the metals that hold the electrons in our DFT code. If that leaves no O or no metal, the most changed one is added, which is that within 4 Å whose 1s level the defect moves most, up or down. In, Ga and Zn count as bonded to O within 2.65, 2.35 and 2.5 Å, and to H within 2.45, 2.2 and 2.25, and H to O within 1.3. Against PySCF's r²SCAN with all electrons in 11 small molecules, the gradients at In, Ga and Zn were on average 10 to 12% too small with the usual potentials, and 2 to 4% with semicore ones, which free the next s and p shells. With either they were about 4% too small at O, and 3% too large at H. In four cells of amorphous InGaZnO₄, semicore potentials raised In's by 10%, Ga's by 9% and Zn's by 4%. No value here is corrected for that. In five defects' cells with the usual potentials, a cutoff of 600 eV or four k-points moved an element's in r²SCAN by under 1% on average. No larger cell was tried, and no second code has repeated a film. Against seven measured couplings of Zn, Ga and O in crystalline oxides and hydroxides, r²SCAN's median miss was 20%, which misses our bar of 15%, LAK's 20% and HSE06's 18%. r²SCAN's were 20 to 26% too small at three Ga, 43% at the one Zn, and up to 17% too large at three O. With semicore potentials, which we tried afterwards, its median miss was 18%. We found none at In or H, or in a film. Sites with no such form, which can be most of them, give no value. Two sites that lead to one form count once, and a quantity is over those that have it in all its methods. The methods share their atoms, so they can agree on a difference that is only the sample's scatter."], "members": [{"member": "In:Ga:Zn = 0:1:1, cooled at 10 K/ps", "note": "Over 21 values, with a standard error of about 2.2. In 1, the form leaves a lasting rearrangement of the film.", "r²SCAN": 26.2, "LAK": 26.8, "HSE06": 27.4}, {"member": "In:Ga:Zn = 1:1:1, cooled at 10 K/ps", "note": "Over 22 values, with a standard error of about 1.9. In 2, the form is shallow in r²SCAN, and may ionise in a larger cell. In 6, the form leaves a lasting rearrangement of the film.", "r²SCAN": 20.1, "LAK": 20.7, "HSE06": 20.9}, {"member": "In:Ga:Zn = 2:1:1, cooled at 10 K/ps", "note": "Over 6 values, with a standard error of about 4.7. In 2, the form is shallow in r²SCAN, and may ionise in a larger cell. In 1, the form lies over another that a wider search found at its site."}]}, {"quantity": "the mean over a film of the size of ⁶⁷Zn's C_Q at the most changed metal within 4 Å at charge +2, in MHz", "methods_and_checks": ["Plane-wave PAW DFT in VASP 6.6.1, with the potentials In_d, Ga_d_GW, Zn, O and H, at 450 eV, in a periodic amorphous cell of about 72 metal atoms, made self-consistent at the one k-point (¼, ¼, ¼). Each run begins with a rough one in PBEsol, which in a charged cell gives a BRMIX warning, as it starts from neutral atoms. Every run is a single point at a structure that r²SCAN relaxed in our DFT code, in a cell that a learned potential had quenched. A defect's structure is a minimum from a search about one site. It needn't be the lowest there, nor its charge the stable one. The cell has one defect for about 100 O, and a uniform background cancels any charge. Its O are matched to the perfect film's by the least movement, which also names any vacant site, and a distance from the defect is from the nearest of that site and its H. r²SCAN and LAK are meta-GGAs, and HSE06 is a screened hybrid. A quadrupole coupling, as NMR sees it, is C_Q = eQV_zz/h, where V_zz is the largest principal value in size of the electric field gradient at the nucleus, with the atoms at rest and no spin. η is that tensor's asymmetry, from 0 to 1, and near 1 the sign of C_Q means little. Q is 2.85783 for ²H, −25.58 for ¹⁷O, 772 for ¹¹⁵In, 107 for ⁷¹Ga and 122 for ⁶⁷Zn, in mb (Pyykkö, Mol. Phys. 116, 1328, 2018), the last good to 8%. The cores are frozen, so their polarisation is left out. The atoms described are any H, any hydroxyl's O, the nearest metal to any H on metal and, where electrons are trapped, the nearby metal or pair of metals whose spheres gain most s electrons in r²SCAN. Beside an H, those must also match the metals that hold the electrons in our DFT code. If that leaves no O or no metal, the most changed one is added, which is that within 4 Å whose 1s level the defect moves most, up or down. In, Ga and Zn count as bonded to O within 2.65, 2.35 and 2.5 Å, and to H within 2.45, 2.2 and 2.25, and H to O within 1.3. Against PySCF's r²SCAN with all electrons in 11 small molecules, the gradients at In, Ga and Zn were on average 10 to 12% too small with the usual potentials, and 2 to 4% with semicore ones, which free the next s and p shells. With either they were about 4% too small at O, and 3% too large at H. In four cells of amorphous InGaZnO₄, semicore potentials raised In's by 10%, Ga's by 9% and Zn's by 4%. No value here is corrected for that. In five defects' cells with the usual potentials, a cutoff of 600 eV or four k-points moved an element's in r²SCAN by under 1% on average. No larger cell was tried, and no second code has repeated a film. Against seven measured couplings of Zn, Ga and O in crystalline oxides and hydroxides, r²SCAN's median miss was 20%, which misses our bar of 15%, LAK's 20% and HSE06's 18%. r²SCAN's were 20 to 26% too small at three Ga, 43% at the one Zn, and up to 17% too large at three O. With semicore potentials, which we tried afterwards, its median miss was 18%. We found none at In or H, or in a film. Sites with no such form, which can be most of them, give no value. Two sites that lead to one form count once, and a quantity is over those that have it in all its methods. The methods share their atoms, so they can agree on a difference that is only the sample's scatter."], "members": [{"member": "In:Ga:Zn = 0:1:1, cooled at 10 K/ps", "note": "Over 27 values, with a standard error of about 2.7. In 15, the form leaves a lasting rearrangement of the film. In 7, the form lies over another that a wider search found at its site.", "r²SCAN": 32.7, "LAK": 33.2, "HSE06": 33.3}, {"member": "In:Ga:Zn = 1:1:1, cooled at 10 K/ps", "note": "Over 36 values, with a standard error of about 2.4. In 8, the form lies over another that a wider search found at its site. In 9, the form leaves a lasting rearrangement of the film.", "r²SCAN": 35.9, "LAK": 36.5, "HSE06": 36.5}, {"member": "In:Ga:Zn = 2:1:1, cooled at 10 K/ps", "note": "Over 12 values, with a standard error of about 4.1. In 1, the form lies over another that a wider search found at its site. In 1, the form relaxes to another structure in HSE06. In 7, the form leaves a lasting rearrangement of the film.", "r²SCAN": 32.9, "LAK": 33.4, "HSE06": 33.7}, {"member": "In:Ga:Zn = 3:1:1, cooled at 10 K/ps", "note": "Over 8 values, with a standard error of about 3.7. In 2, the form leaves a lasting rearrangement of the film.", "r²SCAN": 41.4, "LAK": 42.1, "HSE06": 42.2}, {"member": "In:Ga:Zn = 4:1:1, cooled at 10 K/ps", "note": "Over 7 values, with a standard error of about 5.3. In 2, the form lies over another that a wider search found at its site. In 2, the form leaves a lasting rearrangement of the film.", "r²SCAN": 32.5, "LAK": 33.1, "HSE06": 33.2}, {"member": "In:Ga:Zn = 10:1:1, cooled at 30 K/ps", "note": "Over 5 values, with a standard error of about 5.2. In 2, the form leaves a lasting rearrangement of the film. In 2, the form lies over another that a wider search found at its site. In 1, the form relaxes to another structure in HSE06.", "r²SCAN": 30.8, "LAK": 31.3, "HSE06": 31.2}], "agreement": {"margin": 7.5, "all methods": {"on_each_member's_sign": {"agree": 6, "disagree": 0}, "on_each_pair's_order": {"agree": 4, "disagree": 0, "too_close_to_tell": 11}}, "LAK against r²SCAN": {"on_each_member's_sign": {"agree": 6, "disagree": 0}, "on_each_pair's_order": {"agree": 4, "disagree": 0, "too_close_to_tell": 11}, "mean_difference": 0.567, "mean_absolute_difference_as_percent_of_the_mean_size": 1.6, "mean_absolute_difference_in_changes_between_members_as_percent_of_their_mean_size": null}, "HSE06 against r²SCAN": {"on_each_member's_sign": {"agree": 6, "disagree": 0}, "on_each_pair's_order": {"agree": 4, "disagree": 0, "too_close_to_tell": 11}, "mean_difference": 0.65, "mean_absolute_difference_as_percent_of_the_mean_size": 1.9, "mean_absolute_difference_in_changes_between_members_as_percent_of_their_mean_size": null}}}, {"quantity": "the mean over a film of the size of ⁷¹Ga's C_Q at a metal with a share of the trapped electrons at charge 0, in MHz", "methods_and_checks": ["Plane-wave PAW DFT in VASP 6.6.1, with the potentials In_d, Ga_d_GW, Zn, O and H, at 450 eV, in a periodic amorphous cell of about 72 metal atoms, made self-consistent at the one k-point (¼, ¼, ¼). Each run begins with a rough one in PBEsol, which in a charged cell gives a BRMIX warning, as it starts from neutral atoms. Every run is a single point at a structure that r²SCAN relaxed in our DFT code, in a cell that a learned potential had quenched. A defect's structure is a minimum from a search about one site. It needn't be the lowest there, nor its charge the stable one. The cell has one defect for about 100 O, and a uniform background cancels any charge. Its O are matched to the perfect film's by the least movement, which also names any vacant site, and a distance from the defect is from the nearest of that site and its H. r²SCAN and LAK are meta-GGAs, and HSE06 is a screened hybrid. A quadrupole coupling, as NMR sees it, is C_Q = eQV_zz/h, where V_zz is the largest principal value in size of the electric field gradient at the nucleus, with the atoms at rest and no spin. η is that tensor's asymmetry, from 0 to 1, and near 1 the sign of C_Q means little. Q is 2.85783 for ²H, −25.58 for ¹⁷O, 772 for ¹¹⁵In, 107 for ⁷¹Ga and 122 for ⁶⁷Zn, in mb (Pyykkö, Mol. Phys. 116, 1328, 2018), the last good to 8%. The cores are frozen, so their polarisation is left out. The atoms described are any H, any hydroxyl's O, the nearest metal to any H on metal and, where electrons are trapped, the nearby metal or pair of metals whose spheres gain most s electrons in r²SCAN. Beside an H, those must also match the metals that hold the electrons in our DFT code. If that leaves no O or no metal, the most changed one is added, which is that within 4 Å whose 1s level the defect moves most, up or down. In, Ga and Zn count as bonded to O within 2.65, 2.35 and 2.5 Å, and to H within 2.45, 2.2 and 2.25, and H to O within 1.3. Against PySCF's r²SCAN with all electrons in 11 small molecules, the gradients at In, Ga and Zn were on average 10 to 12% too small with the usual potentials, and 2 to 4% with semicore ones, which free the next s and p shells. With either they were about 4% too small at O, and 3% too large at H. In four cells of amorphous InGaZnO₄, semicore potentials raised In's by 10%, Ga's by 9% and Zn's by 4%. No value here is corrected for that. In five defects' cells with the usual potentials, a cutoff of 600 eV or four k-points moved an element's in r²SCAN by under 1% on average. No larger cell was tried, and no second code has repeated a film. Against seven measured couplings of Zn, Ga and O in crystalline oxides and hydroxides, r²SCAN's median miss was 20%, which misses our bar of 15%, LAK's 20% and HSE06's 18%. r²SCAN's were 20 to 26% too small at three Ga, 43% at the one Zn, and up to 17% too large at three O. With semicore potentials, which we tried afterwards, its median miss was 18%. We found none at In or H, or in a film. Sites with no such form, which can be most of them, give no value. Two sites that lead to one form count once, and a quantity is over those that have it in all its methods. The methods share their atoms, so they can agree on a difference that is only the sample's scatter."], "members": [{"member": "In:Ga:Zn = 0:1:1, cooled at 10 K/ps", "note": "Over 38 values, with a standard error of about 1.4. In 5, the form leaves a lasting rearrangement of the film.", "r²SCAN": 22.7, "LAK": 23.6, "HSE06": 23.7}, {"member": "In:Ga:Zn = 1:1:1, cooled at 10 K/ps", "note": "Over 36 values, with a standard error of about 1.1. In 5, the form leaves a lasting rearrangement of the film. In 3, the form is shallow in r²SCAN, and may ionise in a larger cell.", "r²SCAN": 18.0, "LAK": 19.0, "HSE06": 18.9}, {"member": "In:Ga:Zn = 2:1:1, cooled at 10 K/ps", "note": "Over 21 values, with a standard error of about 1.2. In 1, the form is shallow in r²SCAN, and may ionise in a larger cell.", "r²SCAN": 19.4, "LAK": 20.1, "HSE06": 20.2}, {"member": "In:Ga:Zn = 3:1:1, cooled at 10 K/ps", "note": "Over 10 values, with a standard error of about 1.3. In 3, the form is shallow in r²SCAN, and may ionise in a larger cell. In 1, the form lies over another that a wider search found at its site. In 1, the form leaves a lasting rearrangement of the film.", "r²SCAN": 15.3, "LAK": 16.0, "HSE06": 15.9}, {"member": "In:Ga:Zn = 4:1:1, cooled at 10 K/ps", "note": "Over 8 values, with a standard error of about 1.5. In 1, the form relaxes to another structure in HSE06. In 1, the form lies over another that a wider search found at its site.", "r²SCAN": 16.3, "LAK": 16.8, "HSE06": 17.0}, {"member": "In:Ga:Zn = 10:1:1, cooled at 30 K/ps", "note": "Over 7 values, with a standard error of about 1.6. In 2, the form is shallow in r²SCAN, and may ionise in a larger cell. In 1, the form leaves a lasting rearrangement of the film. In 1, the form relaxes to another structure in HSE06.", "r²SCAN": 14.3, "LAK": 14.6, "HSE06": 14.7}], "agreement": {"margin": 2.2, "all methods": {"on_each_member's_sign": {"agree": 6, "disagree": 0}, "on_each_pair's_order": {"disagree": 0, "too_close_to_tell": 5}}, "LAK against r²SCAN": {"on_each_member's_sign": {"agree": 6, "disagree": 0}, "on_each_pair's_order": {"disagree": 0, "too_close_to_tell": 5}, "mean_difference": 0.683, "mean_absolute_difference_as_percent_of_the_mean_size": 3.9, "mean_absolute_difference_in_changes_between_members_as_percent_of_their_mean_size": 8.4}, "HSE06 against r²SCAN": {"on_each_member's_sign": {"agree": 6, "disagree": 0}, "on_each_pair's_order": {"disagree": 0, "too_close_to_tell": 5}, "mean_difference": 0.733, "mean_absolute_difference_as_percent_of_the_mean_size": 4.2, "mean_absolute_difference_in_changes_between_members_as_percent_of_their_mean_size": 7.1}}}, {"quantity": "the mean over a film of the size of ⁷¹Ga's C_Q at the most changed metal within 4 Å at charge +2, in MHz", "methods_and_checks": ["Plane-wave PAW DFT in VASP 6.6.1, with the potentials In_d, Ga_d_GW, Zn, O and H, at 450 eV, in a periodic amorphous cell of about 72 metal atoms, made self-consistent at the one k-point (¼, ¼, ¼). Each run begins with a rough one in PBEsol, which in a charged cell gives a BRMIX warning, as it starts from neutral atoms. Every run is a single point at a structure that r²SCAN relaxed in our DFT code, in a cell that a learned potential had quenched. A defect's structure is a minimum from a search about one site. It needn't be the lowest there, nor its charge the stable one. The cell has one defect for about 100 O, and a uniform background cancels any charge. Its O are matched to the perfect film's by the least movement, which also names any vacant site, and a distance from the defect is from the nearest of that site and its H. r²SCAN and LAK are meta-GGAs, and HSE06 is a screened hybrid. A quadrupole coupling, as NMR sees it, is C_Q = eQV_zz/h, where V_zz is the largest principal value in size of the electric field gradient at the nucleus, with the atoms at rest and no spin. η is that tensor's asymmetry, from 0 to 1, and near 1 the sign of C_Q means little. Q is 2.85783 for ²H, −25.58 for ¹⁷O, 772 for ¹¹⁵In, 107 for ⁷¹Ga and 122 for ⁶⁷Zn, in mb (Pyykkö, Mol. Phys. 116, 1328, 2018), the last good to 8%. The cores are frozen, so their polarisation is left out. The atoms described are any H, any hydroxyl's O, the nearest metal to any H on metal and, where electrons are trapped, the nearby metal or pair of metals whose spheres gain most s electrons in r²SCAN. Beside an H, those must also match the metals that hold the electrons in our DFT code. If that leaves no O or no metal, the most changed one is added, which is that within 4 Å whose 1s level the defect moves most, up or down. In, Ga and Zn count as bonded to O within 2.65, 2.35 and 2.5 Å, and to H within 2.45, 2.2 and 2.25, and H to O within 1.3. Against PySCF's r²SCAN with all electrons in 11 small molecules, the gradients at In, Ga and Zn were on average 10 to 12% too small with the usual potentials, and 2 to 4% with semicore ones, which free the next s and p shells. With either they were about 4% too small at O, and 3% too large at H. In four cells of amorphous InGaZnO₄, semicore potentials raised In's by 10%, Ga's by 9% and Zn's by 4%. No value here is corrected for that. In five defects' cells with the usual potentials, a cutoff of 600 eV or four k-points moved an element's in r²SCAN by under 1% on average. No larger cell was tried, and no second code has repeated a film. Against seven measured couplings of Zn, Ga and O in crystalline oxides and hydroxides, r²SCAN's median miss was 20%, which misses our bar of 15%, LAK's 20% and HSE06's 18%. r²SCAN's were 20 to 26% too small at three Ga, 43% at the one Zn, and up to 17% too large at three O. With semicore potentials, which we tried afterwards, its median miss was 18%. We found none at In or H, or in a film. Sites with no such form, which can be most of them, give no value. Two sites that lead to one form count once, and a quantity is over those that have it in all its methods. The methods share their atoms, so they can agree on a difference that is only the sample's scatter."], "members": [{"member": "In:Ga:Zn = 0:1:1, cooled at 10 K/ps", "note": "Over 9 values, with a standard error of about 6.1. In 4, the form leaves a lasting rearrangement of the film. In 1, the form lies over another that a wider search found at its site.", "r²SCAN": 36.1, "LAK": 36.2, "HSE06": 37.5}, {"member": "In:Ga:Zn = 1:1:1, cooled at 10 K/ps", "note": "Over 11 values, with a standard error of about 6.5. In 5, the form leaves a lasting rearrangement of the film. In 1, the form lies over another that a wider search found at its site.", "r²SCAN": 31.6, "LAK": 31.6, "HSE06": 32.8}, {"member": "In:Ga:Zn = 2:1:1, cooled at 10 K/ps", "note": "Over 5 values, with a standard error of about 5.6. In 3, the form leaves a lasting rearrangement of the film. In 2, the form lies over another that a wider search found at its site.", "r²SCAN": 25.6, "LAK": 25.7, "HSE06": 26.5}], "agreement": {"margin": 9.2, "all methods": {"on_each_member's_sign": {"agree": 3, "disagree": 0}, "on_each_pair's_order": {"agree": 1, "disagree": 0, "too_close_to_tell": 2}}, "LAK against r²SCAN": {"on_each_member's_sign": {"agree": 3, "disagree": 0}, "on_each_pair's_order": {"agree": 1, "disagree": 0, "too_close_to_tell": 2}, "mean_difference": 0.0667, "mean_absolute_difference_as_percent_of_the_mean_size": 0.2, "mean_absolute_difference_in_changes_between_members_as_percent_of_their_mean_size": null}, "HSE06 against r²SCAN": {"on_each_member's_sign": {"agree": 3, "disagree": 0}, "on_each_pair's_order": {"agree": 1, "disagree": 0, "too_close_to_tell": 2}, "mean_difference": 1.17, "mean_absolute_difference_as_percent_of_the_mean_size": 3.8, "mean_absolute_difference_in_changes_between_members_as_percent_of_their_mean_size": null}}}, {"quantity": "the mean over a film of the size of ¹¹⁵In's C_Q at a metal with a share of the trapped electrons at charge 0, in MHz", "methods_and_checks": ["Plane-wave PAW DFT in VASP 6.6.1, with the potentials In_d, Ga_d_GW, Zn, O and H, at 450 eV, in a periodic amorphous cell of about 72 metal atoms, made self-consistent at the one k-point (¼, ¼, ¼). Each run begins with a rough one in PBEsol, which in a charged cell gives a BRMIX warning, as it starts from neutral atoms. Every run is a single point at a structure that r²SCAN relaxed in our DFT code, in a cell that a learned potential had quenched. A defect's structure is a minimum from a search about one site. It needn't be the lowest there, nor its charge the stable one. The cell has one defect for about 100 O, and a uniform background cancels any charge. Its O are matched to the perfect film's by the least movement, which also names any vacant site, and a distance from the defect is from the nearest of that site and its H. r²SCAN and LAK are meta-GGAs, and HSE06 is a screened hybrid. A quadrupole coupling, as NMR sees it, is C_Q = eQV_zz/h, where V_zz is the largest principal value in size of the electric field gradient at the nucleus, with the atoms at rest and no spin. η is that tensor's asymmetry, from 0 to 1, and near 1 the sign of C_Q means little. Q is 2.85783 for ²H, −25.58 for ¹⁷O, 772 for ¹¹⁵In, 107 for ⁷¹Ga and 122 for ⁶⁷Zn, in mb (Pyykkö, Mol. Phys. 116, 1328, 2018), the last good to 8%. The cores are frozen, so their polarisation is left out. The atoms described are any H, any hydroxyl's O, the nearest metal to any H on metal and, where electrons are trapped, the nearby metal or pair of metals whose spheres gain most s electrons in r²SCAN. Beside an H, those must also match the metals that hold the electrons in our DFT code. If that leaves no O or no metal, the most changed one is added, which is that within 4 Å whose 1s level the defect moves most, up or down. In, Ga and Zn count as bonded to O within 2.65, 2.35 and 2.5 Å, and to H within 2.45, 2.2 and 2.25, and H to O within 1.3. Against PySCF's r²SCAN with all electrons in 11 small molecules, the gradients at In, Ga and Zn were on average 10 to 12% too small with the usual potentials, and 2 to 4% with semicore ones, which free the next s and p shells. With either they were about 4% too small at O, and 3% too large at H. In four cells of amorphous InGaZnO₄, semicore potentials raised In's by 10%, Ga's by 9% and Zn's by 4%. No value here is corrected for that. In five defects' cells with the usual potentials, a cutoff of 600 eV or four k-points moved an element's in r²SCAN by under 1% on average. No larger cell was tried, and no second code has repeated a film. Against seven measured couplings of Zn, Ga and O in crystalline oxides and hydroxides, r²SCAN's median miss was 20%, which misses our bar of 15%, LAK's 20% and HSE06's 18%. r²SCAN's were 20 to 26% too small at three Ga, 43% at the one Zn, and up to 17% too large at three O. With semicore potentials, which we tried afterwards, its median miss was 18%. We found none at In or H, or in a film. Sites with no such form, which can be most of them, give no value. Two sites that lead to one form count once, and a quantity is over those that have it in all its methods. The methods share their atoms, so they can agree on a difference that is only the sample's scatter."], "members": [{"member": "In:Ga:Zn = 1:1:1, cooled at 10 K/ps", "note": "Over 50 values, with a standard error of about 14. In 3, the form is shallow in r²SCAN, and may ionise in a larger cell. In 3, the form leaves a lasting rearrangement of the film.", "r²SCAN": 247.0, "LAK": 254.0, "HSE06": 264.0}, {"member": "In:Ga:Zn = 2:1:1, cooled at 10 K/ps", "note": "Over 35 values, with a standard error of about 13. In 7, the form leaves a lasting rearrangement of the film. In 3, the form is shallow in r²SCAN, and may ionise in a larger cell. In 1, the form lies over another that a wider search found at its site.", "r²SCAN": 237.0, "LAK": 243.0, "HSE06": 252.0}, {"member": "In:Ga:Zn = 3:1:1, cooled at 10 K/ps", "note": "Over 39 values, with a standard error of about 16. In 9, the form is shallow in r²SCAN, and may ionise in a larger cell. In 1, the form lies over another that a wider search found at its site. In 7, the form leaves a lasting rearrangement of the film. In 2, the form relaxes to another structure in HSE06.", "r²SCAN": 227.0, "LAK": 232.0, "HSE06": 242.0}, {"member": "In:Ga:Zn = 4:1:1, cooled at 10 K/ps", "note": "Over 36 values, with a standard error of about 14. In 2, the form relaxes to another structure in HSE06. In 10, the form is shallow in r²SCAN, and may ionise in a larger cell. In 6, the form leaves a lasting rearrangement of the film.", "r²SCAN": 237.0, "LAK": 240.0, "HSE06": 252.0}, {"member": "In:Ga:Zn = 10:1:1, cooled at 30 K/ps", "note": "Over 42 values, with a standard error of about 12. In 18, the form is shallow in r²SCAN, and may ionise in a larger cell. In 6, the form leaves a lasting rearrangement of the film. In 2, the form lies over another that a wider search found at its site.", "r²SCAN": 197.0, "LAK": 201.0, "HSE06": 210.0}], "agreement": {"margin": 22.0, "all methods": {"on_each_member's_sign": {"agree": 5, "disagree": 0}, "on_each_pair's_order": {"agree": 4, "disagree": 0, "too_close_to_tell": 6}}, "LAK against r²SCAN": {"on_each_member's_sign": {"agree": 5, "disagree": 0}, "on_each_pair's_order": {"agree": 4, "disagree": 0, "too_close_to_tell": 6}, "mean_difference": 5.0, "mean_absolute_difference_as_percent_of_the_mean_size": 2.2, "mean_absolute_difference_in_changes_between_members_as_percent_of_their_mean_size": null}, "HSE06 against r²SCAN": {"on_each_member's_sign": {"agree": 5, "disagree": 0}, "on_each_pair's_order": {"agree": 4, "disagree": 0, "too_close_to_tell": 6}, "mean_difference": 15.0, "mean_absolute_difference_as_percent_of_the_mean_size": 6.6, "mean_absolute_difference_in_changes_between_members_as_percent_of_their_mean_size": null}}}, {"quantity": "the mean over a film of the size of ¹¹⁵In's C_Q at the most changed metal within 4 Å at charge +2, in MHz", "methods_and_checks": ["Plane-wave PAW DFT in VASP 6.6.1, with the potentials In_d, Ga_d_GW, Zn, O and H, at 450 eV, in a periodic amorphous cell of about 72 metal atoms, made self-consistent at the one k-point (¼, ¼, ¼). Each run begins with a rough one in PBEsol, which in a charged cell gives a BRMIX warning, as it starts from neutral atoms. Every run is a single point at a structure that r²SCAN relaxed in our DFT code, in a cell that a learned potential had quenched. A defect's structure is a minimum from a search about one site. It needn't be the lowest there, nor its charge the stable one. The cell has one defect for about 100 O, and a uniform background cancels any charge. Its O are matched to the perfect film's by the least movement, which also names any vacant site, and a distance from the defect is from the nearest of that site and its H. r²SCAN and LAK are meta-GGAs, and HSE06 is a screened hybrid. A quadrupole coupling, as NMR sees it, is C_Q = eQV_zz/h, where V_zz is the largest principal value in size of the electric field gradient at the nucleus, with the atoms at rest and no spin. η is that tensor's asymmetry, from 0 to 1, and near 1 the sign of C_Q means little. Q is 2.85783 for ²H, −25.58 for ¹⁷O, 772 for ¹¹⁵In, 107 for ⁷¹Ga and 122 for ⁶⁷Zn, in mb (Pyykkö, Mol. Phys. 116, 1328, 2018), the last good to 8%. The cores are frozen, so their polarisation is left out. The atoms described are any H, any hydroxyl's O, the nearest metal to any H on metal and, where electrons are trapped, the nearby metal or pair of metals whose spheres gain most s electrons in r²SCAN. Beside an H, those must also match the metals that hold the electrons in our DFT code. If that leaves no O or no metal, the most changed one is added, which is that within 4 Å whose 1s level the defect moves most, up or down. In, Ga and Zn count as bonded to O within 2.65, 2.35 and 2.5 Å, and to H within 2.45, 2.2 and 2.25, and H to O within 1.3. Against PySCF's r²SCAN with all electrons in 11 small molecules, the gradients at In, Ga and Zn were on average 10 to 12% too small with the usual potentials, and 2 to 4% with semicore ones, which free the next s and p shells. With either they were about 4% too small at O, and 3% too large at H. In four cells of amorphous InGaZnO₄, semicore potentials raised In's by 10%, Ga's by 9% and Zn's by 4%. No value here is corrected for that. In five defects' cells with the usual potentials, a cutoff of 600 eV or four k-points moved an element's in r²SCAN by under 1% on average. No larger cell was tried, and no second code has repeated a film. Against seven measured couplings of Zn, Ga and O in crystalline oxides and hydroxides, r²SCAN's median miss was 20%, which misses our bar of 15%, LAK's 20% and HSE06's 18%. r²SCAN's were 20 to 26% too small at three Ga, 43% at the one Zn, and up to 17% too large at three O. With semicore potentials, which we tried afterwards, its median miss was 18%. We found none at In or H, or in a film. Sites with no such form, which can be most of them, give no value. Two sites that lead to one form count once, and a quantity is over those that have it in all its methods. The methods share their atoms, so they can agree on a difference that is only the sample's scatter."], "members": [{"member": "In:Ga:Zn = 1:1:1, cooled at 10 K/ps", "note": "Over 24 values, with a standard error of about 17. In 5, the form leaves a lasting rearrangement of the film. In 3, the form lies over another that a wider search found at its site.", "r²SCAN": 254.0, "LAK": 250.0, "HSE06": 270.0}, {"member": "In:Ga:Zn = 2:1:1, cooled at 10 K/ps", "note": "Over 17 values, with a standard error of about 24. In 6, the form leaves a lasting rearrangement of the film. In 1, the form lies over another that a wider search found at its site.", "r²SCAN": 284.0, "LAK": 280.0, "HSE06": 300.0}, {"member": "In:Ga:Zn = 3:1:1, cooled at 10 K/ps", "note": "Over 23 values, with a standard error of about 25. In 8, the form leaves a lasting rearrangement of the film. In 1, the form relaxes to another structure in HSE06. In 5, the form lies over another that a wider search found at its site.", "r²SCAN": 292.0, "LAK": 288.0, "HSE06": 310.0}, {"member": "In:Ga:Zn = 4:1:1, cooled at 10 K/ps", "note": "Over 22 values, with a standard error of about 17. In 12, the form leaves a lasting rearrangement of the film. In 3, the form lies over another that a wider search found at its site.", "r²SCAN": 241.0, "LAK": 238.0, "HSE06": 256.0}, {"member": "In:Ga:Zn = 10:1:1, cooled at 30 K/ps", "note": "Over 26 values, with a standard error of about 23. In 4, the form lies over another that a wider search found at its site. In 6, the form leaves a lasting rearrangement of the film. In 1, the form relaxes to another structure in HSE06.", "r²SCAN": 271.0, "LAK": 268.0, "HSE06": 287.0}], "agreement": {"margin": 36.0, "all methods": {"on_each_member's_sign": {"agree": 5, "disagree": 0}, "on_each_pair's_order": {"agree": 3, "disagree": 0, "too_close_to_tell": 7}}, "LAK against r²SCAN": {"on_each_member's_sign": {"agree": 5, "disagree": 0}, "on_each_pair's_order": {"agree": 3, "disagree": 0, "too_close_to_tell": 7}, "mean_difference": -3.6, "mean_absolute_difference_as_percent_of_the_mean_size": 1.3, "mean_absolute_difference_in_changes_between_members_as_percent_of_their_mean_size": null}, "HSE06 against r²SCAN": {"on_each_member's_sign": {"agree": 5, "disagree": 0}, "on_each_pair's_order": {"agree": 3, "disagree": 0, "too_close_to_tell": 7}, "mean_difference": 16.2, "mean_absolute_difference_as_percent_of_the_mean_size": 6.0, "mean_absolute_difference_in_changes_between_members_as_percent_of_their_mean_size": null}}}]}